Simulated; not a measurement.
{"formula": "Ag2PSe3", "space_group": "P2_12_12_1", "property": "point defect", "of": {"defect": "I on Se's site", "site": ["Se", "4a", 0.2051, 0.8831, 0.745]}, "method": {"name": "HSE06 supercell at one k-point, with the atoms held where r²SCAN left them after a search in PBEsol, and corrected for its size", "program": "VASP 6.6.1, with our DFT code for the band gap and the permittivities, and pydefect 0.10.1 for the correction", "known_error": "Twenty donors' levels were 0.13 eV from measured ones on average, but the eight deeper than 0.1 eV were 0.3 off and the worst 1.2."}, "notes": ["Charges from +1 to −1 were calculated, in a supercell of 96 atoms whose images lie 13.2 Å apart. There, at one mean-value k-point, away from Γ, VASP relaxed 13 defect structures with PBEsol, and then, with r²SCAN, the best at each charge that the defect held. A relaxation stops, often at its first step in the second functional, once it is predicted to gain under 4 meV more in the first or 8 meV in the second, and that gain is counted. One that runs out of steps may have up to 50 meV left. The size correction (after Kumagai and Oba) uses a static permittivity taken as 11.4 to 14.2 by axis. In our DFT code's perturbation theory with r²SCAN a polar vibration is too near zero in frequency to fix the permittivity, and that vibration is taken as real and very soft. Of three sites it is on the one that is lowest at a charge of +1, by 0.01 and 0.01 eV in PBEsol. Its other charges were started only there, and on another site its levels may differ. Of the six sites that Se has, only three were calculated.", "Only the nearest neighbours are listed, so longer bonds may be left out.", "The remaining notes are on the crystal's structure and ground state.", "r²SCAN puts Cu's and Ag's filled d levels too high, so such a compound's gap is typically 0.6 to 1.1 eV too narrow, and can close."], "caution": "Some of these results are doubtful; see the notes after them.", "structure": {"cell": {"a": 6.583, "b": 11.653, "c": 14.475}, "sites": [["Ag", "4a", 0.0325, 0.1966, 0.1094], ["Ag", "4a", 0.081, 0.3834, 0.6256], ["Ag", "4a", 0.0884, 0.6391, 0.6122], ["Ag", "4a", 0.2279, 0.2883, 0.3715], ["P", "4a", 0.07, 0.0049, 0.4558], ["P", "4a", 0.1112, 0.9707, 0.2991], ["Se", "4a", 0.0831, 0.6753, 0.0367], ["Se", "4a", 0.1103, 0.363, 0.9859], ["Se", "4a", 0.1288, 0.9868, 0.0187], ["Se", "4a", 0.1937, 0.4725, 0.2616], ["Se", "4a", 0.2051, 0.8831, 0.745], ["Se", "4a", 0.2364, 0.1962, 0.7867]], "relaxed_in": "r²SCAN", "starting_structure": "a measured one from the Crystallography Open Database"}, "values": {"host_band_gap_eV": 1.87, "stable_charges": [1, 0, -1], "transition_levels": [{"charges": "+1/0", "above_valence_band_eV": 0.8, "below_conduction_band_eV": 1.08}, {"charges": "0/-1", "above_valence_band_eV": 0.94, "below_conduction_band_eV": 0.94}]}, "ground_state": {"method": "r²SCAN", "program": "our DFT code", "energy_above_hull_meV_per_atom": 0, "magnetic_order": "none"}, "notes_on_the_results": {"notes": ["VASP then ran HSE06 on three of the defect's structures and on the perfect cell, with the atoms held. Those are the states that were stable in r²SCAN or might become so, and the hybrid hasn't tested any other charge. The valence-band top is the perfect cell's highest level, moved by r²SCAN's step from its k-point to the true top, and the gap of 1.9 eV is HSE06's by our DFT code.", "As the Fermi level rises through the gap, the defect's charge goes from +1 to 0, then −1. (+1/0) lies 0.80 eV above the valence-band top and 1.08 eV below the conduction-band bottom. (0/−1) lies 0.94 eV above the valence-band top and 0.94 eV below the conduction-band bottom.", "Counting from the valence-band top, the study from r²SCAN's energies, in the same gap, has (+1/0) at 0.75 eV; (0/−1) at 0.99 eV.", "At a charge of +1, it has 1 P at 2.63 Å and 3 Ag at 2.85 to 3.08 Å, where Se had 1 P at 2.23 Å and 3 Ag at 2.66 to 2.77 Å. At a charge of 0, with one unpaired electron and 51% of the atoms' spin on one I and one P, it has 4 Ag at 2.85 to 3.07 Å, 1 P at 2.96 Å and 1 Se at 3.42 Å, where Se had 1 P at 2.23 Å and 3 Ag at 2.66 to 2.77 Å, and lies 0.5 Å off the site. At a charge of −1, it has 4 Ag at 2.83 to 2.93 Å, 1 P at 3.20 Å and 1 Se at 3.27 Å, where Se had 1 P at 2.23 Å and 3 Ag at 2.66 to 2.77 Å, and lies 0.8 Å off the site.", "The charge 0 is stable by only 0.07 eV, which is within this method's error, so it may not be stable at all."]}, "run_times": {"this_property": ["Our DFT code, r²SCAN single point (48 atoms, 8 k-points): 75 s on 4 vCPUs (AMD EPYC).", "Our DFT code, HSE06 single point with band energies (48 atoms, 4 k-points, bands at 3 k-points): 8.9 min on 32 vCPUs (Intel Xeon).", "Our DFT code, r²SCAN single point with band energies (48 atoms, 30 k-points, bands at 4 k-points): 68 s on 16 vCPUs (AMD EPYC).", "Our DFT code, r²SCAN DFPT Γ-point phonons, permittivity and Born charges with their ground state (48 atoms, 24 k-points, further k-points of its own for the field's response): 25 min on 16 vCPUs (AMD EPYC).", "pydefect, finite-size charge corrections, 14 runs: 2 to 3 s each on 4 vCPUs, summing to 32 s.", "Its runs, timed or not, include those on the perfect crystal, and the semilocal search for the defect's structures."]}}